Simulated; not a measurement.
{"formula": "Rb2ZrSeS2", "space_group": "Cmcm", "property": "refractive index and optical absorption", "method": {"name": "r²SCAN+rVV10 by independent particles, moved to HSE06's gap, without excitons, local fields, phonons or spin–orbit coupling", "program": "dft", "known_error": "In our tests on 54 crystals with direct gaps over 1.2 eV, it missed the refractive index measured below the gap by 3% on average, while Abbe numbers were about a quarter too high, and absorption near the edge was often only half the measured."}, "notes": ["The onsets share the error of HSE06's gap. In our tests on 150 semiconductors to which it gave 1 to 4 eV, HSE06 missed the measured gap by 0.3 eV on average, and was up to about 1 eV too narrow in ionic ones.", "Coordinates of k are in the reciprocal axes of the conventional cell.", "The remaining notes are on the crystal's structure and ground state.", "The gap in r²SCAN+rVV10 is typically 20 to 30% too narrow, by our tests."], "structure": {"cell": {"a": 12.11, "b": 9.077, "c": 6.818}, "sites": [["Rb", "8g", 0.1601, 0.1713, 0.25], ["Zr", "4c", 0, 0.5812, 0.25], ["Se", "4c", 0, 0.8547, 0.25], ["S", "8e", 0.3586, 0, 0]], "relaxed_in": "r²SCAN+rVV10", "starting_structure": "a guess, made by putting other elements into another crystal's structure, and relaxing or resizing it with learned potentials"}, "values": {"refractive_index_at_long_wavelengths": 2.15, "electronic_permittivity": 4.63, "refractive_index_at_589_nm": 2.32, "refractive_index_at_589_nm_by_polarisation": {"along a": 2.18, "along b": 2.3, "along c": 2.46}, "birefringence_at_long_wavelengths": 0.145, "birefringence_at_589_nm": 0.283, "abbe_number": null, "onset_of_direct_absorption_at_1_per_μm_eV": 2.49, "onset_above_band_gap_eV": 0.1, "onset_of_direct_absorption_at_10_per_μm_eV": 2.92, "direct_absorption_at_589_nm_per_μm": 0, "efficiency_of_an_ideal_solar_cell_0.5_μm_thick_by_direct_absorption_percent": 12.7}, "ground_state": {"method": "r²SCAN+rVV10", "program": "dft", "energy_above_hull_meV_per_atom": 0, "magnetic_order": "none"}, "notes_on_the_results": {"notes": ["Every transition is moved up by 0.53 eV, which makes the least direct gap 2.39 eV, as in HSE06. That is also its band gap.", "The transition across r²SCAN+rVV10's least direct gap, at the zone-boundary point k = (1, 0, 0), is weak: its Kane energy 2|p|²/m is 0.35 eV, as a mean over polarisations (0.00 along a, 0.00 along b and 1.1 along c). The first transition at that point whose mean Kane energy is 1 eV or more lies 0.49 eV higher.", "Some polarisation reaches 1 per μm at 2.41 eV, and at 3.71 eV all of them do, a spread of 1.29 eV. By axis, it is first reached at 2.87 eV along a, 3.71 eV along b and 2.41 eV along c.", "Up to 9 eV, the mean ε₂, smoothed by 0.1 eV, has peaks of 1.8 at 3.0 eV, 6.4 at 4.5 eV and 5.4 at 6.6 eV.", "The mean index rises by 0.2305 from 656 to 486 nm, for an Abbe number of 5.7, which doesn't count, since the crystal absorbs at or near those wavelengths.", "Sunlight (AM1.5G) offers 7.6 mA/cm² above the band gap of 2.39 eV, of which a film 500 nm thick on a mirror, with no reflection at its front, absorbs 6.6. With only the radiative loss of a perfect absorber with that gap, a film's efficiency would be 12.7%.", "The remaining notes are on the crystal's structure and ground state.", "The crystal's relaxation began in space group C2/c with 12 atoms in the primitive cell, and ended within 0.03 Å of the higher symmetry of space group Cmcm."]}, "run_times": {"this_property": ["HSE06 single point with band energies (12 atoms, 36 k-points, bands at 2 k-points): 37 s on 16 vCPUs (Intel Xeon).", "r²SCAN+rVV10 single point with independent-particle optics (12 atoms, 48 k-points, 12-point k-mesh for the optics, 134 bands, k·p interpolation between the k-points): 85 s on 4 vCPUs (Intel Xeon).", "r²SCAN+rVV10 single point with independent-particle optics (12 atoms, 48 k-points, 1 k-point for the optics, 34 empty bands): 44 s on 4 vCPUs (Intel Xeon).", "Together these used 18 vCPU-minutes."]}}